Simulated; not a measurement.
{"formula": "EuUTe4", "space_group": "Imm2", "property": "magnetic ground state among collinear orders", "method": {"name": "r²SCAN+rVV10", "program": "dft", "known_error": "On compounds of Ce, Yb and the actinides in our tests, it told rightly whether a magnet has a net moment or is an antiferromagnet in 29 of 41, and gave moments to 30 of 43 that have no magnetic order. Its competing phases and elements may have used any of our builds. Put on one zero, their energies agreed within 0.13 meV per atom in nine of ten, but about one magnetic run in fifty ended in another state."}, "notes": ["The moments are spins alone, and a site's is that within a sphere whose radius is about 0.4 of its atom's shortest bond.", "A label such as Te3 counts that element's sites, in the structure's order.", "The values with spin–orbit coupling rest on a further run, with no atom moved and the spins started along c. All the others leave it out. A small change in an actinide's spin doesn't show that the coupling matters little.", "r²SCAN puts Eu's filled 4f levels too high, which narrows the gap of a compound of divalent Eu or closes it, and its volume can be 5% too small.", "A partly filled 5f shell has several states in r²SCAN, and a calculation can end in one that is up to 0.1 eV per atom above the lowest, with another gap and another ranking of the magnetic orders. In our tests, r²SCAN's volumes for metals with moments on uranium ran from 4% too small to 7% too large.", "The moments on uranium are the spins alone, without the orbital moment, which opposes the spin and is usually as large or larger. The real moments on uranium, and their order, may be quite different, and in many such metals they vanish.", "DFT can miss strong correlation in the 5f bands of uranium, so the real states at the Fermi level may be quite different.", "r²SCAN+rVV10 can give a metal moments that are too large, or that the real one lacks, and can choose the wrong order."], "caution": "Some of these results are doubtful; see the notes after them.", "values": {"magnetic_order": "antiferromagnetic", "kind_of_order_is_decided_in_this_method": false, "net_moment_μB_per_formula_unit": 0.0, "site_moments_μB": {"Eu": [6.68, -6.68], "U": [2.12, -2.12], "Te3": [0.09, -0.09]}, "with_spin_orbit": {"sizes_of_spin_moments_μB": {"Eu": 6.67, "U": 1.94}}, "without_it_on_the_same_k_points": {"sizes_of_spin_moments_μB": {"Eu": 6.7, "U": 2.14}}, "list_of_orders": [{"order": "the ground state's order (spins opposed in none of the U–U pairs at 4.30 Å, none at 6.08 Å, none of the Eu–U pairs at 4.07 Å and all at 4.90 Å)", "energy_meV_per_magnetic_atom": -3.0}, {"order": "parallel spins", "energy_meV_per_magnetic_atom": 0}, {"order": "spins opposed in none of the U–U pairs at 4.30 Å, all at 6.08 Å, none of the Eu–U pairs at 4.07 Å and half at 4.90 Å", "energy_meV_per_magnetic_atom": 0.5}, {"order": "Eu opposed to U (spins opposed in none of the U–U pairs at 4.30 Å, none at 6.08 Å, all of the Eu–U pairs at 4.07 Å and all at 4.90 Å)", "energy_meV_per_magnetic_atom": 3.0}]}, "structure": {"cell": {"a": 4.28, "b": 6.102, "c": 14.504}, "sites": [["Eu", "2a", 0, 0, 0], ["U", "2a", 0, 0, 0.2804], ["Te", "2b", 0, 0.5, 0.3403], ["Te", "2b", 0, 0.5, 0.932], ["Te", "4d", 0, 0.2537, 0.6495]], "relaxed_in": "r²SCAN+rVV10", "starting_structure": "a calculated one, made by putting other elements into a structure from the Materials Project or the Crystallography Open Database and relaxing it with the learned potential PET-OMat"}, "ground_state": {"method": "r²SCAN+rVV10", "program": "dft", "energy_above_hull_meV_per_atom": 23}, "notes_on_the_results": {"notes": ["By their coarse meshes of k-points, the list's energies can be several meV off.", "Another structure of this formula, one built by analogy with a form of BaUTe₄, in space group C2/m, lies 10 meV per atom below the crystal.", "The magnetic order is undecided, since the lowest states are too close to rank with confidence. One of them has a net moment of 8.5 μB per formula unit, and the values are for another. U spins are parallel out to 7.45 Å, and opposed in all of the U–U pairs at 8.15 Å and in none at 8.56 Å. Eu spins are parallel out to 7.45 Å, and opposed in all of the Eu–Eu pairs at 8.15 Å and in none at 8.56 Å. The spins form alternating (010) layers, 3.1 Å apart. The pairs of U spins that Te bridges at over 140° are U–Te–U at 6.10 Å (148°), all parallel.", "This is the lowest state found from 11 collinear starts. The list's distances and energies, per Eu or U atom, are from rougher runs with fewer k-points, on the structure relaxed from parallel spins. With the two compared states relaxed and with the full k-points, this state lies 3.9 meV per Eu or U atom below parallel spins. The list leaves out further states, from +3.1 up.", "Spin–orbit coupling takes the ground state's density of states at the Fermi level from 0.83 to 1.05 per eV per atom. So large a change may come from a sharp peak, and is then unreliable."]}}